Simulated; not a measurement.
{"formula": "AsI3", "space_group": "R-3", "property": "relaxed structure and ground state", "method": {"name": "r²SCAN", "program": "dft", "spin_orbit_shift_from": {"band gap": "r²SCAN+SOC", "formation energy": "r²SCAN+SOC"}, "in_general": "The crystal is relaxed with density functional theory in a plane-wave PAW code, using r²SCAN, a meta-GGA functional, with spin. DFT starts from a learned potential's guess (PET-MAD or PET-OMat) where that lies near the starting structure, and from the starting structure too where the guess goes far. A few collinear magnetic orders are tried wherever a moment survives, and the relaxation keeps the starting symmetry unless such an order lowers it. All this is at 0 K, for perfectly ordered crystals, without zero-point energy, spin–orbit coupling, a Hubbard U or long-range dispersion forces."}, "structure": {"cell": {"a": 7.368, "c": 21.809}, "sites": [["As", "6c", 0, 0, 0.1924], ["I", "18f", 0.0061, 0.3169, 0.7505]], "relaxed_in": "r²SCAN", "starting_structure": "a measured one from the Crystallography Open Database", "before_relaxation": {"space_group": "R-3", "cell": {"a": 7.208, "c": 21.436}, "sites": [["As", "6c", 0, 0, 0.1985], ["I", "18f", 0, 0.3182, 0.7489]]}}, "values": {"volume_Å3_per_atom": 42.72, "density_g_per_cm3": 4.43, "formation_energy_eV_per_atom": -0.209, "cohesive_energy_eV_per_atom": 1.87, "band_gap_eV": 2.44, "least_direct_gap_eV": 2.52, "formation_energy_with_spin_orbit_eV_per_atom": -0.203, "band_gap_with_spin_orbit_eV": 2.25, "magnetic_order": "none"}, "measured": ["Measured at an unlisted temperature: a = 7.208 Å and c = 21.436 Å (Trotter, Zeitschrift für Kristallographie 121, 81, 1965; COD 9008097). The relaxed volume is 6.3% larger. In the measured cell, the relaxed fractional coordinates put every atom within 0.14 Å of its measured place."], "notes_on_the_results": {"notes": ["Relaxed AsI₃: space group R-3, 8 atoms in the primitive cell, 42.72 Å³ per atom, 4.43 g/cm³", "Neighbours: As has 3 I at 2.63 Å [AsI₃ trigonal pyramid]. I has 1 As at 2.63 Å.", "The strongest bonds, judged by their lengths, form separate AsI₃ groups, and the shortest contact between those is As–I at 3.44 Å.", "Formation energy: −0.209 eV per atom, from black As (space group Cmce, not its usual form) and solid I₂ (space group Cmce).", "Magnetism: no moments survive from a start with parallel spins.", "Band gap (r²SCAN): 2.44 eV, indirect, from a point near k = (0.14, −0.1, 1.17) to Γ. The least direct gap is 2.52 eV, at a point near k = (0, 0, 0.92). Here k is in the reciprocal axes of the conventional cell.", "Band gap in r²SCAN, with spin–orbit coupling: 2.25 eV, against 2.44 eV without it. With it the least direct gap is 2.34 eV.", "In r²SCAN the coupling raises the formation energy by 0.006 eV per atom, to −0.203."]}, "run_times": {"this_calculation": ["r²SCAN single point, 2 runs (8 atoms): 7 s (25 k-points) and 22 s (32 k-points, spin-polarised) on 4 vCPUs (AMD EPYC).", "r²SCAN relaxation (8 atoms, 32 k-points, 8 steps): 39 s on 4 vCPUs (AMD EPYC).", "r²SCAN relaxation (8 atoms, 100 k-points, 4 steps): 19 s on 16 vCPUs (Intel Xeon).", "r²SCAN single point with band energies, 2 runs (8 atoms, 3×3×3 k-mesh): 11 s (bands at 25 k-points) and 15 s (bands at 51 k-points) on 4 vCPUs (AMD EPYC).", "r²SCAN+SOC single point with band energies, 2 runs (8 atoms, 25 k-points): 32 s (bands at 13 k-points) and 4.6 min (with a search for the band edges over many further k-points) on 16 vCPUs.", "Together these used 94 vCPU-minutes."]}}